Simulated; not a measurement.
{"formula": "CdZnS2", "space_group": "Pmc2_1", "property": "Seebeck coefficient against doping and temperature", "of": {"carriers": "electrons"}, "method": {"name": "Boltzmann equation at a constant relaxation time, on HSE06's bands with spin–orbit coupling, as our own script fitted them to its levels and r²SCAN's", "program": "The DFT code and BoltzTraP2 26.3.1"}, "notes": ["BoltzTraP2 interpolated the bands from 131 k-points that symmetry leaves distinct, and misses further points near the edges by about 1 meV.", "Each mass is that of one parabolic band with as many electrons and the same conductivity or Seebeck coefficient.", "The values without an axis are for grains of all orientations side by side.", "While one sign of carrier conducts, the coefficient depends on how the relaxation time changes with energy, and not on its length. The second set of values has scattering in proportion to the density of states, which in doped crystals missed measurements by more, nearly always falling short, and sometimes had the wrong sign.", "The highest power factor is sought among the dopings of 10¹⁷ to 10²¹ per cm³ that give the coefficient the carriers' own sign, and leave the Fermi level within 0.5 eV of the gap.", "Doping only moves the Fermi level in the static crystal's bands, which is crude at 10²¹ per cm³. Phonon drag and polarons are left out, and whether the crystal can be so doped or so heated isn't calculated.", "The remaining notes are on the crystal's structure and ground state.", "The gap in r²SCAN is typically 20 to 30% too narrow, by our tests."], "caution": "Some of these results are doubtful; see the notes after them.", "structure": {"cell": {"a": 3.951, "b": 6.937, "c": 6.516}, "sites": [["Cd", "2a", 0, 0.1718, 0], ["Zn", "2b", 0.5, 0.338, 0.4961], ["S", "2a", 0, 0.1803, 0.3903], ["S", "2b", 0.5, 0.3533, 0.8548]], "relaxed_in": "r²SCAN", "starting_structure": "a calculated one from the Alexandria database"}, "values": {"net_doping_per_cm3": [1e+18, 1e+19, 1e+20, 1e+21], "seebeck_coefficient_microvolt_per_K": {"300 K": [-281, -112, -29, null], "600 K": [-371, -184, -57, null], "900 K": [-426, -234, -84, null]}, "seebeck_coefficient_with_scattering_by_density_of_states_microvolt_per_K": {"300 K": [-232, -76, -12, null], "600 K": [-319, -138, -26, null], "900 K": [-370, -181, -42, null]}, "seebeck_coefficient_by_axis_microvolt_per_K": {"a": {"300 K": [-281, -111, -29, null], "600 K": [-370, -184, -57, null], "900 K": [-425, -234, -84, null]}, "b": {"300 K": [-281, -112, -29, null], "600 K": [-371, -184, -58, null], "900 K": [-426, -234, -85, null]}, "c": {"300 K": [-281, -112, -29, null], "600 K": [-371, -185, -57, null], "900 K": [-426, -234, -84, null]}}, "conductivity_over_relaxation_time_1e18_per_ohm_m_s": {"300 K": [0.14, 1.4, 11, null], "600 K": [0.14, 1.3, 11, null], "900 K": [0.13, 1.3, 11, null]}, "conductivity_over_relaxation_time_by_axis_1e18_per_ohm_m_s": {"a": {"300 K": [0.14, 1.3, 11, null], "600 K": [0.13, 1.3, 11, null], "900 K": [0.12, 1.2, 10, null]}, "b": {"300 K": [0.14, 1.4, 11, null], "600 K": [0.13, 1.3, 11, null], "900 K": [0.13, 1.2, 11, null]}, "c": {"300 K": [0.15, 1.5, 12, null], "600 K": [0.15, 1.4, 12, null], "900 K": [0.14, 1.4, 12, null]}}, "fermi_level_above_the_conduction_band_bottom_eV": {"300 K": [-0.02, 0.08, 0.36, null], "600 K": [-0.09, 0.05, 0.35, null], "900 K": [-0.19, 0.01, 0.34, null]}, "conductivity_mass_in_electron_masses": {"300 K": [0.2, 0.2, 0.25, null], "600 K": [0.21, 0.21, 0.25, null], "900 K": [0.22, 0.22, 0.26, null]}, "seebeck_mass_in_electron_masses": {"300 K": [0.19, 0.19, 0.21, null], "600 K": [0.19, 0.19, 0.21, null], "900 K": [0.2, 0.2, 0.21, null]}, "highest_power_factor_over_relaxation_time_1e10_W_per_m_K2_s": {"300 K": 1.8, "600 K": 4.8, "900 K": 8.7}, "doping_at_that_power_factor_per_cm3": {"300 K": 7e+18, "600 K": 2e+19, "900 K": 4e+19}, "seebeck_coefficient_at_that_power_factor_microvolt_per_K": {"300 K": -135, "600 K": -134, "900 K": -137}, "gap_of_these_bands_eV": 2.61}, "ground_state": {"method": "r²SCAN", "program": "dft", "energy_above_hull_meV_per_atom": 13, "magnetic_order": "none"}, "notes_on_the_results": {"notes": ["The bands are r²SCAN's, corrected by a fit to HSE06's own levels at 42 k-points. Near the edges the fit misses a point that is left out of it by about 2 meV, on average.", "The bands have a gap of 2.61 eV, against a gap of 2.00 eV in r²SCAN with spin–orbit coupling.", "Within 0.3 eV of their bottom, the conduction bands have minima at Γ (one valley).", "A null Seebeck coefficient at one doping is where the Fermi level would lie over 0.5 eV beyond the gap, which wasn't calculated."], "on_the_method": {"known_error": "In our only tests with gaps over 1 eV in r²SCAN, on three oxides and TiCoSb, whose gaps reach 2.2 eV, it fell short of all 14 measured coefficients, typically by a third."}}, "run_times": {"this_property": ["r²SCAN+SOC single point with band energies, 3 runs (8 atoms, 54 k-points): from 18 s (bands at 52 k-points) to 21 s (bands at 61 k-points) on 16 vCPUs (AMD EPYC), summing to 57 s.", "r²SCAN+SOC single point with band energies, 2 runs (8 atoms, 54 k-points): 22 s (bands at 4 k-points) and 24 s (bands at 12 k-points) on 4 vCPUs (AMD EPYC).", "Gaussian-process model of a hybrid's correction to the bands, 3 runs: 1 to 3 s each on 4 vCPUs (AMD EPYC), summing to 6 s.", "HSE06+SOC single point with band energies, 2 runs (8 atoms, 45 k-points, light settings): 2.5 min (bands at 12 k-points) and 2.9 min (bands at 18 k-points) on 16 vCPUs (AMD EPYC).", "BoltzTraP2, band interpolation and Boltzmann transport (8 atoms, 14 bands, 131 irreducible k-points): 15 s on 4 vCPUs (AMD EPYC).", "BoltzTraP2, band interpolation and search for valleys (8 atoms, 14 bands, 131 irreducible k-points): 15 s on 4 vCPUs (AMD EPYC).", "Together these used 1.8 vCPU-hours."]}}